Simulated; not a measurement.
{"formula": "CuGaTe2", "space_group": "I-42d", "property": "vacancy", "of": {"defect": "Cu vacancy", "charge": 0}, "method": {"name": "r²SCAN+rVV10 supercell, relaxed in a fixed cell", "program": "dft", "known_error": "In 25 pure metals the vacancy's energy was 0.3 eV from the measured one on average and up to 1.1 eV off, and five vacancies other than O's in compounds with a gap were 0.2 to 1.1 eV too low; no alloy or metallic compound was checked, and of magnetic compounds only two oxides, whose O vacancies were 0.3 and 0.9 eV too high."}, "notes": ["It is in a supercell of 64 atoms that repeats every 12.0 Å.", "In the compound the chemical potential of Cu is at most its element's, and wherever it is lower, the vacancy costs less by as much.", "This functional tends to spread holes that may really be localised, with a distortion and a deep level, and no starting structure was made to localise a single one.", "Only the neutral defect was calculated, though in a crystal with a gap a charged one may cost less.", "The values leave out spin–orbit coupling.", "The remaining notes are on the crystal's structure and ground state.", "r²SCAN+rVV10 puts Cu's and Ag's filled d levels too high, so such a compound's gap is typically 0.6 to 1.1 eV too narrow, and can close.", "With spin–orbit coupling a gap in r²SCAN+rVV10 is usually too narrow, so it needn't be nearer the real one than the gap without."], "caution": "The crystal's structure or ground state is in some doubt; see the notes after the results.", "values": {"formation_energy_with_its_atom_put_in_its_element_eV": 0.12, "the_same_with_no_atom_moved_eV": 0.31, "element_as": "fcc Cu (space group Fm-3m)", "change_of_net_moment_muB": null}, "structure": {"cell": {"a": 5.998, "c": 11.964}, "sites": [["Cu", "4a", 0, 0, 0], ["Ga", "4b", 0, 0, 0.5], ["Te", "8d", 0.2383, 0.25, 0.125]], "relaxed_in": "r²SCAN+rVV10", "starting_structure": "a calculated one from the Materials Project"}, "ground_state": {"method": "r²SCAN+rVV10", "program": "dft", "energy_above_hull_meV_per_atom": 0, "magnetic_order": "none"}, "notes_on_the_results": {"notes": ["Relaxing moves the nearest atoms: 4 Te by 0.13 Å inwards.", "It has no moment in this cell, where both spins share an odd number of electrons equally, though a lone vacancy would have at least one unpaired. The crystal's gap in r²SCAN+rVV10 is 0.79 eV, and the vacancy leaves 1.0 holes in the valence band or near it. Electrons or holes crowd the band of so small a cell, and an estimate of that, 0.09 eV, has been taken off the energy.", "A learned potential (PET-OMat) gave DFT its first guess, and found no other low minimum by pushing the atoms around this vacancy.", "The remaining notes are on the crystal's structure and ground state.", "Learned potentials relaxed some other structures of this formula and put them higher, and DFT didn't calculate them, so one may still be lower."]}, "run_times": {"this_property": ["The learned potential PET-OMat, relaxations of a supercell with a vacancy (63 atoms, 1 defect position): 26 s on 16 vCPUs (AMD EPYC).", "r²SCAN+rVV10 relaxation in a fixed cell (63 atoms, 9 k-points, 4 steps): 2.1 min on 4 vCPUs (Intel Xeon 6975P-C).", "r²SCAN+rVV10 relaxation in a fixed cell (64 atoms, 9 k-points, 4 steps): 34 s on 16 vCPUs (AMD EPYC).", "r²SCAN+rVV10 single point, 5 runs: from 7 s (8 atoms, 72 k-points) to 17 min (63 atoms, 9 k-points, spin-polarised) on 4 vCPUs, summing to 25 min.", "Together these used 2.1 vCPU-hours.", "Its runs, timed or not, include those on the perfect crystal, but not any shared ones behind its element's energy."]}}